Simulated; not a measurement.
{"conductor": "NiAl (CsCl type)", "grain_boundary": "asymmetric 54.0° boundary (-2 -11 8)/(-4 -1 2) (Σ63)", "series": ["Asymmetric high-angle grain boundaries in NiAl (CsCl type)", "The asymmetric 54.0° boundary (-2 -11 8)/(-4 -1 2) (Σ63) in cubic conductors"], "method_of_the_energies": "Plane-wave PAW DFT in our DFT code, at 0 K, without vibrations or spin–orbit coupling. The periodic cell has 290 atoms, and two boundaries about 15 Å apart, which an inversion makes alike. r²SCAN relaxed its atoms (to 0.015 eV/Å, on a coarser mesh, and without the program's test for saddles) and its third vector. The energies are single points on a mesh of 20 k-points in the whole zone, in a single layer along the normal, with a Gaussian smearing of 0.15 eV extrapolated to none, and with the search for lower electronic states on. Those in PBEsol and RPBE are on r²SCAN's structures, scaled evenly to each method's own bulk volume. The plane waves fade out smoothly around 480 eV in r²SCAN, 450 eV in PBEsol and 450 eV in RPBE. The boundary's energy is the excess over the perfect crystal, on the same k-points in the plane, so that much of their error cancels.", "method_of_the_resistance": "Landauer transmission at zero bias between two semi-infinite perfect crystals, from plane-wave PAW DFT in our DFT code, in r²SCAN, PBEsol and LAK (the meta-GGA of Lebeda, Aschebrock and Kümmel), all on one structure. The junction's potential comes from a slab of 435 atoms, with about 15 Å or more of each crystal, k-points that span 38 Å or more, a Gaussian smearing of 0.1 eV and no search for lower electronic states. Each crystal's potential comes from a bulk run of its own. The plane waves fade out smoothly around 480 eV in r²SCAN, 360 eV in PBEsol and 570 eV in LAK. The conductance per area, G, is averaged over the electrons' energies at 300 K, with the atoms at rest, and is summed over 52 inequivalent k-points in r²SCAN, on a fixed mesh of 10×10. With G₁ and G₂ the perfect crystals' ballistic conductances, the specific resistance is 1/G − (1/G₁ + 1/G₂)/2, a formula that takes the arriving electrons' directions to be randomised. 1 fΩ m² is 10⁻¹⁵ Ω m². The junction is one boundary of the periodic cell, cut midway to the next on each side, and not relaxed again. The program's second, refined self-consistent run was left out.", "structure_found_by": "Learned potentials only proposed the structures. 4 independent searches, and one more from their best, made 16,210 trials on the learned NEP89 and PET-MAD-XS, many with annealing, that varied the grains' slide and the boundary's number of atoms, and exchanged unlike atoms, at the crystal's own composition. The learned PET-MAD ranked the best, and another learned potential annealed the lowest again. r²SCAN relaxed 10 candidates, and this is the lowest that ended soundly, as the relaxation's mesh ranked them. No larger repeat was tried, and the search kept the boundary to a layer about 10 Å thick.", "tests": "These tests began from our usual meshes, which have a single layer of k-points along the normal. We tested one randomly drawn high-angle boundary in each of nine conductors, in r²SCAN. Grains about 1.7 times as thick changed the energy by at most 3%. Outside MoSi2, they changed the resistance by 4% in Cu and by under 2% in the rest. In six, 18 Å of each crystal in place of 11, and a finer sum over k-points, each changed the resistance by under 1%. MoSi2's changed by 7% with a longer slab and by 2% with a finer sum. Searches twice as long, from other seeds, changed the energy by at most 1.9% for eight boundaries in elemental metals and eight in compounds, but two of their resistances by 5 and 9%. For one boundary each in CoAl, RhAl, IrAl, NiSi and NiSi2, 22 Å of each crystal in place of 15 changed the resistance by at most 0.4%, though a crystal's potential had strayed by up to 0.5 eV. On 15 ordered grain boundaries in 11 conductors, 25 Å of each crystal in the slab changed the resistance by at most 0.5%. As a second code, SIESTA with TBtrans repeated 21 of our smaller general boundaries and faults in PBEsol, on the same structures and by the same formula. Of those, 9 had guests, and all were drawn at random. Our DFT code's whole resistance differed from SIESTA's by a median 0.9%, and by at most 19%.", "lab_check": "We found no usable measurement of the resistance of a boundary or fault in such a compound. On elemental metals' clean boundaries this method missed its lab check, as in earlier studies, since real polycrystals resisted up to several times as much. These energies haven't been compared with measurements.", "geometry": {"chosen": "At random, from the boundaries with unlike planes on the two sides that fit a small periodic cell, are turned by over 15° and lie over 10° from a symmetric one, leaving out those near Σ3 to Σ11. It stands for a general boundary, but isn't a draw from a real film's.", "lower grain": {"plane": "(-2 -11 8)", "along_x": "[-1 -2 -3]"}, "upper grain": {"plane": "(-4 -1 2)", "along_x": "[-1 -2 -3]"}, "disorientation_deg": 54.0, "that_smallest_equivalent_rotation's_axis_from_the_boundary's_normal_deg": 26, "sigma": 63, "largest_strain_of_either_grain_in_the_plane_percent": 0.0, "r²SCAN_lattice_constants_A": [2.864, 2.864, 2.864]}, "doubts": ["Some of these results are doubtful; see the notes after them."], "energy_J_m2": {"r²SCAN": 1.19, "PBEsol": 1.1, "RPBE": 0.97}, "resistance": {"r²SCAN": {"specific_resistance_fOhm_m2": 0.653, "conductance_per_fOhm_m2": 0.6142, "perfect_crystal's_ballistic_conductance_per_fOhm_m2": {"lower grain": 1.03, "upper grain": 1.02}, "percent_of_channels_reflected": {"lower grain": 40.4, "upper grain": 39.8}, "percent_that_must_reflect_for_want_of_a_channel_at_the_same_wavevector_of_this_cell": {"lower grain": 5.0, "upper grain": 4.0}, "change_in_the_resistance_on_every_other_k_point_percent": 2.3}, "PBEsol": {"specific_resistance_fOhm_m2": 0.622, "conductance_per_fOhm_m2": 0.6281, "perfect_crystal's_ballistic_conductance_per_fOhm_m2": {"lower grain": 1.04, "upper grain": 1.03}, "percent_of_channels_reflected": {"lower grain": 39.4, "upper grain": 38.7}, "percent_that_must_reflect_for_want_of_a_channel_at_the_same_wavevector_of_this_cell": {"lower grain": 5.0, "upper grain": 4.0}, "change_in_the_resistance_on_every_other_k_point_percent": 2.3}, "LAK": {"specific_resistance_fOhm_m2": 0.703, "conductance_per_fOhm_m2": 0.5961, "perfect_crystal's_ballistic_conductance_per_fOhm_m2": {"lower grain": 1.03, "upper grain": 1.02}, "percent_of_channels_reflected": {"lower grain": 42.2, "upper grain": 41.6}, "percent_that_must_reflect_for_want_of_a_channel_at_the_same_wavevector_of_this_cell": {"lower grain": 5.0, "upper grain": 4.0}, "change_in_the_resistance_on_every_other_k_point_percent": 2.1}}, "its_range_across_methods_as_percent_of_their_mean": 12.3, "resistivity_that_one_such_boundary_across_a_line_every_10_nm_would_add_uOhm_cm": {"r²SCAN": 6.53, "PBEsol": 6.22, "LAK": 7.03}, "resistance_over_that_of_a_wall_that_scatters_every_electron_at_random": {"r²SCAN": 0.67, "PBEsol": 0.64, "LAK": 0.72}, "copper_by_the_same_methods": {"of": "the same boundary", "specific_resistance_fOhm_m2": {"r²SCAN": 0.191, "PBEsol": 0.19, "LAK": 0.199}, "this_one's_over_that": {"r²SCAN": 3.4, "PBEsol": 3.3, "LAK": 3.5}}, "another_form_of_this_boundary": {"about": "In r²SCAN, the next form, as the relaxation's mesh ranked them.", "energy_J_m2": 1.22, "specific_resistance_fOhm_m2": 0.667}, "the_boundary": {"about": "In r²SCAN, against the perfect crystal with as many atoms. An atom is disturbed if its dozen or so nearest neighbours lie, as a root mean square, over 0.25 Å from their places on either side, where one of the wrong element counts as missing.", "repeat's_area_A2": 112.8, "excess_volume_A3_per_A2": 0.31, "disturbed_atoms_per_nm2": 41.7, "thickness_of_their_layer_A": 6.0, "change_in_pairs_within_2.67_A_per_nm2": {"Al–Al": 4.4, "Al–Ni": -31.0, "Ni–Ni": 13.3}, "shortest_distances_A": {"Al–Al": {"here": 2.51, "in_the_bulk": 2.86}, "Al–Ni": {"here": 2.27, "in_the_bulk": 2.48}, "Ni–Ni": {"here": 2.4, "in_the_bulk": 2.86}}, "roomiest_hole's_distance_to_its_atoms_A": {"here": 1.94, "in_the_bulk": 1.6}}, "structure": {"repeat_in_the_plane_A": [[10.7152, 0.0, 0.0], [5.3576, 10.5221, 0.0]], "lower_crystal": {"fills_the_heights_below_A": -0.052, "vectors_A": [[-10.7152, 0.0, 0.0], [-5.3576, -10.5221, 0.0], [3.0615, 3.8971, 0.2083]], "atoms_A": [["Ni", 2.679, 5.261, 0.0], ["Al", 0.383, 6.04, -0.521]]}, "atoms_between_A": [["Al", 4.233, 7.209, -0.018], ["Ni", 2.679, 5.261, 0.0], ["Ni", 5.752, 9.163, 0.171], ["Al", 5.004, 4.489, 0.381], ["Al", 1.902, 0.6, 0.404], ["Ni", 3.443, 2.555, 0.426], ["Ni", 6.531, 6.445, 0.545], ["Al", 8.033, 8.397, 0.805], ["Al", 5.76, 1.746, 0.853], ["Ni", 9.56, 10.34, 0.895], ["Ni", 7.294, 3.697, 0.955], ["Al", 8.794, 5.657, 1.218], ["Al", 11.87, 9.519, 1.342], ["Ni", 8.054, 0.953, 1.363], ["Ni", 10.312, 7.602, 1.39], ["Al", 9.559, 2.917, 1.621], ["Ni", 14.189, 8.748, 1.741], ["Al", 12.623, 6.806, 1.797], ["Ni", 11.068, 4.877, 1.835], ["Al", 10.338, 0.198, 1.982], ["Ni", 4.255, 6.039, 2.105], ["Al", 2.661, 4.103, 2.222], ["Ni", 1.13, 2.168, 2.231], ["Al", 5.762, 8.007, 2.348], ["Ni", 5.022, 3.348, 2.516], ["Ni", 7.27, 9.971, 2.631], ["Al", 3.427, 1.394, 2.636], ["Al", 6.536, 5.291, 2.725], ["Ni", 8.035, 7.243, 3.027], ["Ni", 5.757, 0.578, 3.037], ["Al", 9.551, 9.181, 3.119], ["Al", 7.301, 2.518, 3.163], ["Ni", 8.793, 4.489, 3.427], ["Al", 13.402, 10.305, 3.543], ["Al", 10.302, 6.431, 3.598], ["Ni", 11.825, 8.324, 3.603], ["Ni", 9.557, 1.736, 3.81], ["Al", 14.191, 7.573, 3.897], ["Al", 11.055, 3.706, 4.016], ["Ni", 12.552, 5.65, 4.056], ["Ni", 4.986, 9.568, 4.136], ["Al", 4.249, 4.89, 4.257], ["Al", 1.129, 1.001, 4.405], ["Ni", 2.605, 2.933, 4.471], ["Ni", 5.795, 6.87, 4.515], ["Al", 5.009, 2.216, 4.647], ["Al", 7.275, 8.816, 4.815], ["Ni", 6.565, 4.147, 4.862], ["Ni", 3.385, 0.238, 4.89], ["Al", 8.049, 6.072, 5.213], ["Al", 11.089, 9.907, 5.292], ["Ni", 7.301, 1.269, 5.361], ["Ni", 9.545, 7.982, 5.381], ["Ni", 13.43, 9.089, 5.588], ["Al", 8.792, 3.279, 5.612], ["Ni", 10.282, 5.261, 5.868], ["Ni", 3.492, 6.332, 5.938], ["Al", 9.599, 0.566, 6.008], ["Al", 11.862, 7.271, 6.073], ["Ni", 11.054, 2.539, 6.221], ["Al", 4.91, 8.402, 6.256], ["Ni", 4.181, 3.757, 6.306], ["Al", 12.552, 4.521, 6.341], ["Ni", 6.543, 10.39, 6.61], ["Al", 5.79, 5.662, 6.613], ["Ni", 4.863, 1.119, 6.663], ["Al", 6.43, 2.918, 6.917], ["Al", 2.604, 1.904, 6.973], ["Ni", 7.205, 7.712, 6.983], ["Al", 8.938, 9.581, 7.243], ["Ni", 8.048, 4.813, 7.382], ["Al", 12.762, 10.35, 7.453], ["Al", 9.495, 6.866, 7.642], ["Ni", 8.685, 2.041, 7.761], ["Ni", 13.624, 7.822, 7.779], ["Al", 3.688, 5.293, 8.138], ["Al", 10.35, 3.989, 8.164], ["Ni", 15.135, 9.973, 8.207], ["Ni", 4.551, 2.884, 8.509], ["Ni", 11.293, 1.613, 8.622], ["Ni", 11.191, 8.647, 8.632], ["Al", 5.264, 7.556, 8.651], ["Al", 5.278, 0.58, 8.826], ["Ni", 1.98, 3.816, 8.951], ["Ni", 6.021, 5.193, 8.988], ["Al", 6.791, 9.822, 8.993], ["Al", 12.11, 6.342, 9.035], ["Al", 6.891, 2.906, 9.38], ["Ni", 7.613, 7.464, 9.47], ["Ni", 7.599, 0.595, 9.687], ["Al", 2.933, 1.646, 9.773], ["Al", 8.368, 5.183, 9.79], ["Al", 13.63, 8.801, 9.853], ["Ni", 9.051, 9.721, 9.995], ["Ni", 9.197, 2.863, 10.114], ["Ni", 3.742, 6.505, 10.187], ["Al", 9.899, 0.558, 10.364], ["Al", 9.903, 7.464, 10.37], ["Al", 4.455, 4.079, 10.503], ["Ni", 10.684, 5.081, 10.607], ["Ni", 5.288, 8.767, 10.74], ["Ni", 5.269, 1.766, 10.858], ["Al", 11.47, 2.805, 10.914], ["Al", 11.37, 9.829, 11.041], ["Al", 6.035, 6.416, 11.092], ["Ni", 1.465, 0.444, 11.262], ["Ni", 12.161, 7.455, 11.323], ["Ni", 6.803, 4.12, 11.45], ["Al", 12.925, 5.143, 11.578], ["Al", 7.573, 8.671, 11.642], ["Al", 7.588, 1.764, 11.763], ["Ni", 8.343, 6.362, 11.956], ["Ni", 13.692, 9.948, 12.001], ["Ni", 2.992, 2.8, 12.02], ["Al", 3.735, 0.456, 12.254], ["Al", 9.134, 4.036, 12.271], ["Al", 14.446, 7.594, 12.324], ["Ni", 9.868, 8.638, 12.565], ["Ni", 9.907, 1.719, 12.577], ["Ni", 4.47, 5.257, 12.629], ["Al", 10.649, 6.306, 12.858], ["Al", 5.278, 9.91, 12.918], ["Al", 5.27, 2.902, 12.988], ["Ni", 11.436, 3.976, 13.153], ["Ni", 6.016, 0.535, 13.217], ["Ni", 6.027, 7.584, 13.269], ["Al", 12.161, 8.693, 13.504], ["Al", 1.46, 1.652, 13.516], ["Al", 6.79, 5.255, 13.595], ["Ni", 12.931, 6.338, 13.825], ["Ni", 7.563, 9.845, 13.849], ["Ni", 7.576, 2.935, 13.904], ["Al", 8.333, 7.529, 14.169], ["Al", 2.984, 4.01, 14.169], ["Al", 8.335, 0.571, 14.173], ["Ni", 9.11, 5.208, 14.46], ["Ni", 14.446, 8.761, 14.468], ["Ni", 3.739, 1.644, 14.48], ["Al", 9.865, 9.832, 14.755], ["Al", 9.883, 2.883, 14.78], ["Al", 4.498, 6.395, 14.818], ["Ni", 10.649, 7.49, 15.045], ["Ni", 10.63, 0.557, 15.111], ["Ni", 5.273, 4.055, 15.151], ["Al", 11.414, 5.167, 15.379], ["Al", 6.04, 1.694, 15.415], ["Al", 6.025, 8.744, 15.451]], "upper_crystal": {"fills_the_heights_above_A": 15.571, "vectors_A": [[-5.3576, -3.5074, 0.0], [5.3576, -3.5074, 0.0], [1.5307, 2.3382, 0.6249]], "atoms_A": [["Ni", 8.336, 1.694, 16.352], ["Al", 6.04, 1.694, 15.415]]}}, "notes_on_the_results": {"doubts": ["Atoms in the middle between the two boundaries lie up to 0.2 Å from the crystal's sites, so the junction is strained where it meets the perfect crystals, and a longer cell may give other values.", "In r²SCAN, PBEsol and LAK: a crystal's potential in the slab strays from its bulk's by over 0.15 eV somewhere, so the slab may be too short."]}, "run_times": ["r²SCAN relaxation of the bulk, in our DFT code (2 atoms): 6 s on 16 vCPUs (AMD EPYC).", "search for the boundary's low forms, on the learned potentials NEP89, PET-MAD-XS and PET-MAD, 5 runs: 7,265 to 7,296 s each on 32 vCPUs (AMD EPYC, Intel Xeon).", "anneals by molecular dynamics, and relaxations with a learned potential, and not DFT, 3 runs (286 to 304 atoms): 702 to 764 s each on one shared H100.", "r²SCAN relaxation of a form of the boundary, in our DFT code, 10 runs (286 to 304 atoms): 151 to 555 s each on 16 vCPUs (AMD EPYC, AMD EPYC 9755, Intel Xeon, Intel Xeon 6975P-C).", "r²SCAN single points of the grains' perfect crystals, in our DFT code (2 atoms): 17 s on 16 vCPUs (Intel Xeon Platinum 8375C).", "r²SCAN single point of the bicrystal, in our DFT code, 2 runs (290 to 302 atoms): 62 to 67 s each on one H100.", "r²SCAN single points of the grains' perfect crystals, in our DFT code (2 atoms): 23 s on one H100.", "PBEsol relaxation of the bulk, in our DFT code (2 atoms): 6 s on 16 vCPUs (AMD EPYC).", "PBEsol single point of the bicrystal, in our DFT code (290 atoms): 40 s on one H100.", "PBEsol single points of the grains' perfect crystals, in our DFT code (2 atoms): 14 s on one H100.", "RPBE relaxation of the bulk, in our DFT code (2 atoms): 6 s on 16 vCPUs (AMD EPYC).", "RPBE single point of the bicrystal, in our DFT code (290 atoms): 55 s on one H100.", "RPBE single points of the grains' perfect crystals, in our DFT code (2 atoms): 12 s on one H100.", "r²SCAN transmission in our DFT code, 2 runs (435 to 441 atoms): 247 to 251 s each on one H100.", "PBEsol transmission in our DFT code (435 atoms): 200 s on one H100.", "LAK transmission in our DFT code (435 atoms): 306 s on one H100."]}